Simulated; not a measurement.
{"formula": "AgMoO2(PO4)", "space_group": "P2_1/c", "property": "point defect", "of": {"defect": "Cr on Mo's site", "site": ["Mo", "4e", 0.1438, 0.1014, 0.8851]}, "method": {"name": "HSE06 supercell at one k-point, with the atoms held where r²SCAN left them after a search in PBEsol, and corrected for its size", "program": "VASP 6.6.1, with our DFT code for the band gap and the permittivities, and pydefect 0.10.1 for the correction", "known_error": "Twelve levels of V to Ni in five semiconductors, none an oxide or halide, lay 0.2 eV too near the valence band on average and up to 0.75."}, "notes": ["VASP then ran HSE06 on five of the defect's structures and on the perfect cell, with the atoms held. Those are the states that were stable in r²SCAN or might become so, with any other spin that lay lowest in PBEsol but that neither of the two could hold, and the hybrid hasn't tested any other charge. The valence-band top is the perfect cell's highest level, moved by r²SCAN's step from its k-point to the true top, and the gap of 3.4 eV is HSE06's by our DFT code.", "An electron that might trap itself beside it wasn't sought.", "The remaining notes are on the crystal's structure and ground state.", "r²SCAN puts Cu's and Ag's filled d levels too high, so such a compound's gap is typically 0.8 to 1.5 eV too narrow, and can close."], "caution": "Some of these results are doubtful; see the notes after them.", "structure": {"cell": {"a": 6.346, "b": 11.924, "c": 13.408, "beta": 115.66}, "sites": [["Ag", "4e", 0.0829, 0.213, 0.1255], ["Ag", "4e", 0.3725, 0.7019, 0.8587], ["Mo", "4e", 0.1438, 0.1014, 0.8851], ["Mo", "4e", 0.3759, 0.6019, 0.1311], ["P", "4e", 0.1897, 0.1129, 0.4356], ["P", "4e", 0.3663, 0.5414, 0.6233], ["O", "4e", 0.0373, 0.1644, 0.7556], ["O", "4e", 0.0626, 0.5683, 0.1208], ["O", "4e", 0.1072, 0.9613, 0.8581], ["O", "4e", 0.1492, 0.6164, 0.5959], ["O", "4e", 0.1957, 0.2374, 0.4656], ["O", "4e", 0.2741, 0.6752, 0.0078], ["O", "4e", 0.2918, 0.0704, 0.0624], ["O", "4e", 0.2955, 0.096, 0.3526], ["O", "4e", 0.3342, 0.0509, 0.5429], ["O", "4e", 0.444, 0.7037, 0.2316], ["O", "4e", 0.4765, 0.1083, 0.9174], ["O", "4e", 0.4961, 0.5248, 0.7476]], "relaxed_in": "r²SCAN", "starting_structure": "a calculated one from the Materials Project"}, "values": {"stable_charges": null, "transition_levels": null}, "ground_state": {"method": "r²SCAN", "program": "our DFT code", "energy_above_hull_meV_per_atom": 0, "magnetic_order": "none"}, "notes_on_the_results": {"notes": ["Charges from +2 to −2 were calculated, in a supercell of 144 atoms whose images lie 12.7 Å apart. There, at one mean-value k-point, away from Γ, VASP relaxed 26 defect structures with PBEsol, and then, with r²SCAN, the best at each charge that the defect held. A relaxation stops, often at its first step in the second functional, once it is predicted to gain under 4 meV more in the first or 8 meV in the second, and that gain is counted. One that runs out of steps may have up to 50 meV left. The size correction (after Kumagai and Oba) uses a static permittivity of 12.9 to 18.3 by axis. Of two sites it is on the one that is lowest at a charge of 0, by 0.05 eV in PBEsol. Its other charges were started only there, and on another site its levels may differ.", "Its levels in HSE06 aren't settled, since the study in r²SCAN, with self-interaction taken out, traps a hole on it, and the hybrid binds it less than that study does, and by under 0.6 eV if at all, on a structure from that study.", "Counting from the valence-band top, the study from r²SCAN's energies, in the same gap, has (+1/0) at 0.63 eV; (0/−1) at 1.67 eV; (−1/−2) at 3.09 eV. That study's energy at a charge of +1 isn't plain r²SCAN's, whose self-interaction tends to spread a carrier. The trapped hole's energy is taken from its orbital, as calculated in the same structure without that carrier. Not all of that study's levels are settled.", "These further numbers aren't settled. By HSE06's own states, at +1, 0, −1 and −2, (+1/0) lies 0.27 eV above the valence-band top, (0/−1) lies 1.13 eV above the valence-band top and (−1/−2) lies 0.35 eV below the conduction-band bottom."]}, "run_times": {"this_property": ["Our DFT code, r²SCAN single point (72 atoms, 12 k-points): 20 s on 16 vCPUs (Intel Xeon).", "Our DFT code, HSE06 single point with band energies (72 atoms, 6 k-points, bands at 1 k-point): 4.4 min on 32 vCPUs (Intel Xeon).", "Our DFT code, r²SCAN single point with band energies (72 atoms, 24 k-points, bands at 4 k-points): 16 s on 16 vCPUs (AMD EPYC).", "Our DFT code, r²SCAN DFPT Γ-point phonons, permittivity and Born charges with their ground state (72 atoms, 20 k-points, further k-points of its own for the field's response): 19 min on 16 vCPUs (Intel Xeon).", "pydefect, finite-size charge corrections, 37 runs: 2 to 7 s each on 4 vCPUs, summing to 99 s.", "Its runs, timed or not, include those on the perfect crystal, and the semilocal search for the defect's structures."]}}